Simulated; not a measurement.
{"formula": "BaZnF4", "space_group": "Cmc2_1", "property": "relaxed structure and ground state", "method": {"name": "vdW-DF2", "program": "VASP 6.6.1", "in_general": "The crystal is relaxed with density functional theory in VASP, a plane-wave PAW code, using vdW-DF2, a nonlocal van der Waals functional, with spin. DFT starts from a learned potential's guess (PET-MAD or PET-OMat) where that lies near the starting structure, and from the starting structure too where the guess goes far. A few collinear magnetic orders are tried wherever a moment survives, and the relaxation keeps the starting symmetry unless such an order lowers it. All this is at 0 K, for perfectly ordered crystals, without zero-point energy, spin–orbit coupling or a Hubbard U. VASP gives the energies, forces and stresses, and our own optimiser moves the atoms and the cell, with the stress corrected for the finite cutoff."}, "values": {"volume_Å3_per_atom": 16.05, "density_g_per_cm3": 4.81, "formation_energy_eV_per_atom": -3.395, "band_gap_eV": 4.46, "least_direct_gap_eV": 4.5, "magnetic_order": "none"}, "structure": {"cell": {"a": 4.32, "b": 14.875, "c": 5.995}, "sites": [["Ba", "4a", 0, 0.1479, 0], ["Zn", "4a", 0, 0.4128, 0.0373], ["F", "4a", 0, 0.077, 0.5538], ["F", "4a", 0, 0.301, 0.2387], ["F", "4a", 0, 0.332, 0.7664], ["F", "4a", 0, 0.4695, 0.3721]], "relaxed_in": "vdW-DF2", "starting_structure": "a measured one from the Crystallography Open Database", "before_relaxation": {"space_group": "Cmc2_1", "cell": {"a": 4.204, "b": 14.573, "c": 5.848}, "sites": [["Ba", "4a", 0, 0.1474, 0], ["Zn", "4a", 0, 0.413, 0.037], ["F", "4a", 0, 0.0807, 0.5455], ["F", "4a", 0, 0.3022, 0.2374], ["F", "4a", 0, 0.3336, 0.7662], ["F", "4a", 0, 0.4712, 0.3626]]}}, "measured": ["Measured at 290 K: a = 4.204 Å, b = 14.573 Å and c = 5.848 Å (Posse et al., Acta Crystallographica B, 2009; COD 2104455). The relaxed volume is 7.5% larger. In the measured cell, the relaxed fractional coordinates put every atom within 0.07 Å of its measured place."], "notes_on_the_results": {"notes": ["Relaxed BaZnF₄: space group Cmc2_1, 12 atoms in the primitive cell, 16.05 Å³ per atom, 4.81 g/cm³", "Neighbours: Ba has 11 F at 2.69 to 3.48 Å [2 more F at 4.08 Å]. Zn has 6 F at 2.01 to 2.18 Å [ZnF₆ octahedron, angles 77 to 97°]. F1 has 2 Zn at 2.17 Å (170° apart) and 3 Ba (1 at 2.88, 1 at 3.36 and 1 at 3.48 Å). F2 has 1 Zn at 2.05 Å and 3 Ba (1 at 2.69 and 2 at 2.77 Å). F3 has 1 Zn at 2.02 Å and 3 Ba (2 at 2.70 and 1 at 3.08 Å). F4 has 2 Zn at 2.01 and 2.18 Å (142° apart) and 2 Ba at 2.88 Å. The shortest Ba–Zn distance is 3.63 Å and Zn–Zn 3.96 Å.", "Formation energy: −3.395 eV per atom, from bcc Ba (space group Im-3m), hcp Zn (space group P6_3/mmc) and F₂ molecules.", "Magnetism: no moments survive from a start with parallel spins.", "Band gap (vdW-DF2): 4.46 eV, indirect, from a point near k = (0.5, 0.33, 0.29) to Γ. The least direct gap is 4.50 eV, at Γ. Here k is in the reciprocal axes of the conventional cell."]}, "run_times": {"this_calculation": ["VASP, vdW-DF2 single point, 2 runs (12 atoms): 53 s (24 k-points, spin-polarised, light settings) and 65 s (135 k-points) on 16 vCPUs (AMD EPYC).", "The learned potential PET-OMat, finite-difference Hessian to precondition DFT's relaxation (12 atoms): 9 s on 4 vCPUs (Intel Xeon).", "VASP, vdW-DF2 relaxation (12 atoms, 24 k-points, 4 steps): 2.0 min on 16 vCPUs (AMD EPYC).", "VASP, vdW-DF2 single point with band energies (12 atoms, 48 k-points, bands at 109 k-points): 3.1 min on 16 vCPUs (AMD EPYC).", "Together these used 1.9 vCPU-hours."]}}